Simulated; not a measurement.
{"formula": "Mg3ZnSn2", "space_group": "Ibam", "property": "relaxed structure and formation energy", "method": {"name": "r²SCAN", "program": "dft", "known_error": "On alloys and other crystals with few anions or none in our tests, it missed measured formation enthalpies by 0.05 eV per atom and volumes by 1.5% on average. Its competing phases and elements may have used any of our builds. Put on one zero, their energies agreed within 0.13 meV per atom in nine of ten, but about one magnetic run in fifty ended in another state."}, "notes": ["A learned potential took the relaxation's first steps, and DFT finished it. No distortion of lower symmetry was looked for, except any that an order of spins or orbitals brings, so the crystal may be unstable against one.", "The values with spin–orbit coupling rest on a further run, with no atom moved. All the others leave it out.", "The hull is built from a list of measured and predicted phases of these elements, in the same method. Most of those were relaxed by a learned potential and then loosely by DFT, which in a few left the potential's cell as it was.", "The states at the Fermi level are averaged over about 0.1 eV.", "A label such as Mg1 counts that element's sites, in the structure's order.", "The formation energy is relative to hcp Mg, hcp Zn and grey Sn.", "Our list of phases has no other structure of this formula, so none was compared.", "r²SCAN puts grey tin, the reference for Sn, about 0.1 eV per atom too far below white tin, the metal (against the real difference in Mehl et al., arXiv:2010.07168). So a metal's formation energy can be about 0.1 eV too high for each Sn atom, as our fit to measured intermetallics also finds, with a wide scatter. That changes its energy above the hull only where elemental Sn is a competing phase."], "values": {"formation_energy_eV_per_atom": -0.102, "energy_above_hull_meV_per_atom": 102, "cohesive_energy_eV_per_atom": 2.29, "band_gap_eV": 0.0, "states_at_fermi_level_per_eV_per_atom": 0.28, "unenhanced_sommerfeld_coefficient_mJ_per_K2_per_mol_of_atoms": 0.66, "density_g_per_cm3": 4.58, "volume_Å3_per_atom": 22.68, "magnetic_order": "none", "formation_energy_with_spin_orbit_eV_per_atom": -0.103, "band_gap_with_spin_orbit_eV": 0.0, "states_at_fermi_level_with_spin_orbit_per_eV_per_atom": 0.28, "dimensions_of_bonding": 3, "is_polar": false, "nearest_neighbours_Å": {"Zn–Sn": 2.83, "Mg–Sn": 2.88}, "neighbours": {"Mg1": "4 Sn at 2.89 Å, 2 Zn at 2.98 Å and 6 Mg (2 at 3.19 and 4 at 3.26 Å)", "Mg2": "5 Sn at 2.88 to 3.24 Å, 2 Mg at 3.26 Å and 2 Zn at 3.27 Å", "Zn": "4 Sn at 2.83 Å, 6 Mg (2 at 2.98 and 4 at 3.27 Å) and 2 Zn at 3.19 Å", "Sn": "2 Zn at 2.83 Å and 7 Mg at 2.88 to 3.24 Å"}, "lowest_mixture_of_other_formulas": [{"formula": "Mg2Sn", "space_group": "Fm-3m", "share_of_atoms": 0.625, "formation_energy_eV_per_atom": -0.26, "structure_is_from": "the Materials Project"}, {"formula": "MgZn2", "space_group": "P6_3/mmc", "share_of_atoms": 0.25, "formation_energy_eV_per_atom": -0.165, "structure_is_from": "the Materials Project"}, {"formula": "Sn", "share_of_atoms": 0.125}], "energy_above_that_mixture_meV_per_atom": 102}, "structure": {"cell": {"a": 5.959, "b": 14.329, "c": 6.375}, "sites": [["Mg", "4a", 0, 0, 0.25], ["Mg", "8j", 0.2471, 0.1694, 0], ["Zn", "4b", 0.5, 0, 0.25], ["Sn", "8j", 0.2402, 0.3707, 0]], "relaxed_in": "r²SCAN", "before_relaxation": {"source": "a calculated one from the Alexandria database", "space_group": "Ibam", "cell": {"a": 6.057, "b": 14.498, "c": 6.325}, "sites": [["Mg", "4a", 0, 0, 0.25], ["Mg", "8j", 0.2475, 0.1672, 0], ["Zn", "4b", 0.5, 0, 0.25], ["Sn", "8j", 0.2413, 0.3687, 0]]}}, "notes_on_the_results": {"notes": ["No moments survive from a start with parallel spins.", "Its electrons could fill whole bands, but these overlap the next by at least 1.38 eV."]}, "run_times": {"relaxation_and_ground_state": ["The learned potential PET-MAD, first guess at the structure, which DFT may not use (12 atoms): 15 s on 4 vCPUs (Intel Xeon).", "r²SCAN single point, 4 runs (12 atoms): from 9 s (120 k-points, light settings) to 20 s (320 k-points) on 4 vCPUs (AMD EPYC), summing to 56 s.", "r²SCAN relaxation, 2 runs (12 atoms, 6 steps): 12 s (147 k-points) and 20 s (320 k-points) on 16 vCPUs (AMD EPYC).", "r²SCAN single point with band energies (12 atoms, 160 k-points, bands at 169 k-points): 15 s on 16 vCPUs (AMD EPYC).", "r²SCAN single point with density of states (12 atoms, 75 k-points, 600-point k-mesh for the density of states): 12 s on 16 vCPUs (AMD EPYC).", "r²SCAN+SOC single point with density of states (12 atoms, 75 k-points, 600-point k-mesh for the density of states): 25 s on 16 vCPUs (AMD EPYC).", "Together these used 27 vCPU-minutes."]}}